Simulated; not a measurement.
{"film": "amorphous In₂O₃", "defect": "an oxygen vacancy", "method": "Plane-wave PAW DFT in VASP 6.6.1, with the potentials In_d, Ga_d_GW, Zn, O and H, at 450 eV, in a periodic amorphous cell of about 72 metal atoms, made self-consistent at the one k-point (¼, ¼, ¼). Each run begins with a rough one in PBEsol, which in a charged cell gives a BRMIX warning, as it starts from neutral atoms. Every run is a single point at a structure that r²SCAN relaxed in our DFT code, in a cell that a learned potential had quenched. A defect's structure is a minimum from a search about one site. It needn't be the lowest there, nor its charge the stable one. The cell has one defect for about 100 O, and a uniform background cancels any charge. Its O are matched to the perfect film's by the least movement, which also names any vacant site, and a distance from the defect is from the nearest of that site and its H. The O K edge is the absorption of X-rays by one O's 1s electron, in the dipole approximation, as the mean of three polarisations. The cell is made self-consistent, without spin, with a whole 1s electron or half of one taken from that O and from the cell, in the meta-GGA r²SCAN or LAK. With that density held, the empty levels are found at four special k-points. A line's energy is its level, plus the cost in total energy of the whole hole in the same functional, plus one constant for each method, which puts crystalline ZnO's highest peak at 537.6 eV, the median of seven published spectra, which span 1.1 eV. Lines are Gaussians, 1 eV wide at half height, and there are no vibrations or excitations of a second electron. Everything is for 528 to 548 eV. The edge is where the cross-section first reaches 0.25 Mb, the mean energy is weighted by it, and a peak is a maximum that stands out by 3% of the highest. An initial-state shift is the depth of r²SCAN's 1s level with no hole, less the mean in the perfect cell. For that, the levels of the half of the atoms that lie furthest from the defect are aligned with the perfect cell's. The O is the hydroxyl's, or at a vacancy the one within 4 Å whose level the vacancy changes most, up or down. It's compared with the O at the same site of the perfect film. A film's spectrum would be the mean over all its O. In, Ga and Zn count as bonded to O within 2.65, 2.35 and 2.5 Å, and to H within 2.45, 2.2 and 2.25, and H to O within 1.3.", "film's_making": "The film is modelled by 7 cubic, periodic and stoichiometric cells of 180 atoms, with no surface and no hydrogen of their own. A learned potential cooled each from a melt, at 30 K/ps from 1,900 to 700 K, at no pressure. Most compositions were cooled more slowly, but those like this one then tend to crystallise. 5 more of this film's cells were dropped for beginning to crystallise. r²SCAN relaxed the cells to zero pressure, though a cube keeps a shear stress of about 1 GPa, and aged them: it put a vacancy (neutral, and +2) or a proton at each O, or a hydride beside each metal atom, relaxed, undid that and relaxed again, and kept any form that was over 0.04 eV lower with no O–O or metal–metal bond. A wider search can still find lower ones. A sputtered or ALD film isn't made so, and its structure may differ.", "known_errors": "At three sites in r²SCAN with a whole hole, a 3×3×3 mesh in place of the four k-points changed the cross-section by 1% on average, and moved the edge and peaks by at most 0.1 eV, though a faint peak can come or go. No larger cell was tried, and no second code has repeated a spectrum.", "lab_check": "Six measured peaks of crystalline β-Ga₂O₃, In₂O₃ and Mg(OH)₂ were compared with our nearest ones. On the scale that we had fixed beforehand, from the highest peaks of ZnO and MgO, r²SCAN's with a whole hole were 1.0 eV off on average, or 30% of the peaks' spacing, which misses our bar of 15%. That matched different peaks of MgO, so after seeing the spectra we set the scale here on ZnO alone. On it the miss is 0.5 eV (15%) with a whole hole in either functional, which is no fresh test. Half a hole does as well on the oxides, but gives no separate first peak in the hydroxide. The heights weren't checked, and we found no measured spectrum of a film like these or of a defect.", "series": "O K edges: oxygen vacancies in amorphous In₂O₃", "cell": {"name": "cell 1, site 115", "atoms_with_no_defect": "In72 O108", "side_Å": 13.46, "film's_density_g/cm³": 6.77}, "charge": "0", "metals_about_the_vacant_site_in_the_perfect_film": "In3", "atoms_within_4_Å_of_the_defect_or_described_below,_by_their_numbers_in_this_cell,_xyz_in_Å": "the vacant site: 0.00 0.00 0.00; In 50: 0.46 -1.56 0.66; In 6: 1.25 1.19 0.60; In 37: -0.63 0.78 -2.26; O 157: 0.57 2.15 -1.24; O 91: -0.73 -3.07 -0.18; O 78: 0.15 2.97 1.31; O 106: -1.29 -1.05 -2.83; O 146: -0.58 -2.19 2.44; O 129: 2.39 -2.33 -0.19; O 147: 0.07 0.76 3.27; O 173: 2.22 -1.17 2.29; In 38: -1.43 1.85 2.47; O 138: 3.31 0.89 -0.02; O 126: -2.28 1.89 -1.76; O 166: -2.64 2.45 0.83; In 67: -1.08 3.53 -0.44; O 124: 2.51 1.97 2.27", "about_this_form": ["The perfect film here is a lower form of the cell, to which the search for this defect led."], "O": "atom 157", "is": "the most changed O within 4 Å", "neighbours_(and_how_many_O_each_metal_has)": "In at 2.08 Å (4 O), In at 2.19 Å (4 O), In at 2.24 Å (5 O), In at 2.29 Å (7 O)", "from_the_defect_Å": 2.55, "in_the_perfect_film": "In at 2.16 Å (5 O), In at 2.16 Å (5 O), In at 2.17 Å (5 O), In at 2.24 Å (7 O)", "moved_from_there_Å": 0.18, "initial-state_shift_in_r²SCAN_eV": 0.64, "of_which_the_change_from_the_perfect_film_eV": 0.42, "absorption_in_the_perfect_film": {"cross-section_in_Mb_at_every_0.5_eV_from_528_eV": {"r²SCAN, whole hole": "0.00 0.00 0.00 0.00 0.01 0.02 0.07 0.19 0.44 0.81 1.18 1.20 0.82 0.53 0.51 0.58 0.59 0.58 0.60 0.61 0.61 0.60 0.61 0.63 0.69 0.72 0.66 0.57 0.44 0.34 0.31 0.35 0.37 0.37 0.37 0.37 0.34 0.31 0.32 0.35 0.38", "r²SCAN, half a hole": "0.00 0.00 0.00 0.01 0.02 0.06 0.12 0.25 0.45 0.75 1.16 1.30 0.98 0.69 0.65 0.70 0.70 0.68 0.67 0.67 0.68 0.70 0.74 0.79 0.85 0.86 0.83 0.73 0.54 0.43 0.43 0.44 0.44 0.45 0.45 0.40 0.36 0.36 0.38 0.41 0.42", "LAK, whole hole": "0.00 0.00 0.00 0.00 0.01 0.03 0.08 0.20 0.45 0.80 1.12 1.13 0.78 0.54 0.55 0.63 0.59 0.54 0.55 0.55 0.56 0.57 0.59 0.60 0.65 0.69 0.64 0.55 0.44 0.34 0.32 0.36 0.37 0.36 0.36 0.35 0.33 0.31 0.32 0.35 0.38"}, "peaks_in_eV_(and_Mb)": {"r²SCAN, whole hole": "533.3 (1.25), 540.3 (0.72), 543.9 (0.37)", "r²SCAN, half a hole": "533.4 (1.32), 540.2 (0.86)", "LAK, whole hole": "533.2 (1.18), 535.5 (0.63), 540.4 (0.69), 543.8 (0.37)"}, "edge_eV": {"r²SCAN, whole hole": 531.65, "r²SCAN, half a hole": 531.5, "LAK, whole hole": 531.61}, "mean_energy_eV": {"r²SCAN, whole hole": 538.43, "r²SCAN, half a hole": 538.56, "LAK, whole hole": 538.44}}, "absorption_with_the_defect": {"cross-section_in_Mb_at_every_0.5_eV_from_528_eV": {"r²SCAN, whole hole": "0.00 0.00 0.00 0.00 0.01 0.08 0.25 0.44 0.53 0.62 0.83 1.07 0.97 0.73 0.67 0.68 0.66 0.58 0.52 0.51 0.48 0.47 0.48 0.51 0.55 0.60 0.60 0.55 0.45 0.34 0.31 0.38 0.46 0.45 0.38 0.35 0.34 0.32 0.31 0.32 0.35", "r²SCAN, half a hole": "0.00 0.00 0.00 0.01 0.05 0.15 0.35 0.52 0.57 0.64 0.90 1.19 1.09 0.85 0.78 0.85 0.84 0.71 0.65 0.62 0.58 0.57 0.58 0.62 0.66 0.70 0.72 0.66 0.50 0.39 0.43 0.52 0.54 0.48 0.43 0.40 0.37 0.35 0.35 0.37 0.40", "LAK, whole hole": "0.00 0.00 0.00 0.00 0.02 0.10 0.28 0.43 0.48 0.58 0.82 1.07 0.95 0.73 0.66 0.68 0.65 0.53 0.47 0.46 0.43 0.44 0.47 0.49 0.53 0.57 0.58 0.53 0.44 0.34 0.31 0.39 0.47 0.44 0.37 0.34 0.34 0.31 0.30 0.32 0.35"}, "peaks_in_eV_(and_Mb)": {"r²SCAN, whole hole": "533.6 (1.09), 540.8 (0.60), 544.1 (0.47)", "r²SCAN, half a hole": "533.6 (1.20), 535.7 (0.87), 540.9 (0.72), 543.8 (0.55)", "LAK, whole hole": "533.6 (1.08), 540.8 (0.58), 544.1 (0.47)"}, "edge_eV": {"r²SCAN, whole hole": 531.0, "r²SCAN, half a hole": 530.76, "LAK, whole hole": 530.91}, "mean_energy_eV": {"r²SCAN, whole hole": 538.27, "r²SCAN, half a hole": 538.25, "LAK, whole hole": 538.26}}, "change_from_the_perfect_film_eV": {"edge": {"r²SCAN, whole hole": -0.65, "r²SCAN, half a hole": -0.74, "LAK, whole hole": -0.7}, "mean energy": {"r²SCAN, whole hole": -0.16, "r²SCAN, half a hole": -0.31, "LAK, whole hole": -0.17}}, "run_times": ["r²SCAN ground state, with core levels and field gradients, in VASP, 2 runs (179 to 180 atoms): 464 to 645 s each on 16 vCPUs (AMD EPYC, Intel Xeon).", "r²SCAN single point with a core hole, and its absorption at that density, in VASP, 2 runs (179 to 180 atoms): 1,589 to 2,239 s each on 16 vCPUs (AMD EPYC).", "r²SCAN single point with half a core hole, and its absorption at that density, in VASP, 2 runs (179 to 180 atoms): 1,710 to 2,047 s each on 16 vCPUs (AMD EPYC, Intel Xeon).", "LAK single point with a core hole, and its absorption at that density, in VASP, 2 runs (179 to 180 atoms): 1,903 to 2,073 s each on 16 vCPUs (Intel Xeon).", "LAK ground state, with core levels and field gradients, in VASP, 2 runs (179 to 180 atoms): 597 to 680 s each on 16 vCPUs (AMD EPYC)."]}